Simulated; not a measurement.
{"formula": "YUS3", "space_group": "Pnma", "property": "magnetic ground state among collinear orders", "method": {"name": "r²SCAN", "program": "dft", "known_error": "On compounds of Ce, Yb and the actinides in our tests, it told rightly whether a magnet has a net moment or is an antiferromagnet in 29 of 41, and gave moments to 30 of 43 that have no magnetic order. Its competing phases and elements may have used any of our builds. Put on one zero, their energies agreed within 0.13 meV per atom in nine of ten, but about one magnetic run in fifty ended in another state."}, "notes": ["The moments are spins alone, and a site's is that within a sphere whose radius is about 0.4 of its atom's shortest bond.", "The values with spin–orbit coupling rest on a further run, with no atom moved and the spins started along c. All the others leave it out. A small change in an actinide's spin doesn't show that the coupling matters little.", "A partly filled 5f shell has several states in r²SCAN, and a calculation can end in one that is up to 0.1 eV per atom above the lowest, with another gap and another ranking of the magnetic orders.", "The moments on uranium are the spins alone, without the orbital moment, which opposes the spin and is usually as large or larger. The real moments on uranium, and their order, may be quite different, or they may vanish.", "r²SCAN puts the filled 5f levels of uranium too high and the empty ones too low, which can close a gap.", "r²SCAN can give a metal moments that are too large, or that the real one lacks, and can choose the wrong order."], "caution": "Some of these results are doubtful; see the notes after them.", "structure": {"cell": {"a": 7.397, "b": 3.946, "c": 15.287}, "sites": [["Y", "4c", 0.2347, 0.25, 0.0442], ["U", "4c", 0.354, 0.25, 0.7974], ["S", "4c", 0.1261, 0.25, 0.4358], ["S", "4c", 0.355, 0.25, 0.2178], ["S", "4c", 0.4888, 0.25, 0.6064]], "relaxed_in": "r²SCAN", "starting_structure": "a calculated one from the Alexandria database"}, "values": {"magnetic_order": "antiferromagnetic", "kind_of_order_is_decided_in_this_method": false, "net_moment_μB_per_formula_unit": 0.0, "site_moments_μB": {"U": [2.51, -2.51]}, "with_spin_orbit": {"sizes_of_spin_moments_μB": {"U": 2.36}}, "without_it_on_the_same_k_points": {"sizes_of_spin_moments_μB": {"U": 2.51}}, "list_of_orders": [{"order": "the ground state's order (spins opposed in none of the U–U pairs at 3.95 Å, none at 3.97 Å, none at 5.60 Å and all at 6.85 Å)", "energy_meV_per_magnetic_atom": -1.1}, {"order": "parallel spins", "energy_meV_per_magnetic_atom": 0}, {"order": "spins opposed in none of the U–U pairs at 3.95 Å, half at 3.97 Å, half at 5.60 Å and all at 6.85 Å", "energy_meV_per_magnetic_atom": 8.4}, {"order": "spins opposed in none of the U–U pairs at 3.95 Å, half at 3.97 Å, half at 5.60 Å and half at 6.85 Å", "energy_meV_per_magnetic_atom": 9.3}, {"order": "spins opposed in all of the U–U pairs at 3.95 Å, none at 3.97 Å, all at 5.60 Å and half at 6.85 Å", "energy_meV_per_magnetic_atom": 13.3}]}, "ground_state": {"method": "r²SCAN", "program": "dft", "energy_above_hull_meV_per_atom": 10}, "notes_on_the_results": {"notes": ["By their coarse meshes of k-points, the list's energies can be several meV off.", "The magnetic order is undecided, since the lowest states are too close to rank with confidence. One of them has a net moment of 2.9 μB per formula unit, and the values are for another. Spins are parallel out to 5.60 Å, and opposed in all of the U–U pairs at 6.85 Å and in none at 7.40 Å. The spins form (001) layers 1.4 to 6.2 Å apart, two up and two down. The pairs that S bridges at over 140° are U–S–U at 5.60 Å (157°), all parallel.", "This is the lowest state found from 12 collinear starts. The list's distances and energies, per U, are from rougher runs with fewer k-points, on the structure relaxed from parallel spins. With the full k-points, and relaxed only where that promised a gain, this state lies 1.1 meV per U below parallel spins. Relaxing this order promised next to no gain, so its structure is the one to which the parallel start relaxed. The list leaves out further states, from +13.2 up.", "The ground state's bands, in r²SCAN, touch or overlap only slightly, and that functional can close a real gap.", "Spin–orbit coupling takes the ground state's density of states at the Fermi level from 0.12 to 0.20 per eV per atom."]}}